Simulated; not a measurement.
{"formula": "MnB2", "space_group": "Pmmn", "property": "electric field gradients and quadrupole couplings", "method": {"name": "r²SCAN", "program": "dft", "known_error": "In our tests on 74 crystals, none a known magnet or with a U, 83 quadrupole couplings lay typically 10% from the measured ones, but small ones can be far off, and in four salts with nearly degenerate d orbitals Fe's Mössbauer splittings were mostly 1.6 to 3 times too large."}, "notes": ["The gradients are for atoms at rest. Vzz is the tensor's principal value of largest size. A coupling is the size of eQVzz/h, for the isotope's tabulated quadrupole moment Q (Stone, IAEA, INDC(NDS)-0833, 2021).", "The gradients are those of the magnetic state, whose order, uneven filling of the orbitals or slight distortion can give a site a gradient or an asymmetry that the structure's symmetry forbids. Where it makes a site's atoms differ, the largest is given. An NQR line leaves out the hyperfine field of that order, which would split it.", "The remaining notes are on the crystal's structure and ground state.", "A non-collinear magnetic order, of which none was calculated, may be lower.", "r²SCAN can give a metal moments that are too large, or that the real one lacks, and can choose the wrong order."], "caution": "Some of these results are doubtful; see the notes after them.", "values": {"sites": {"Mn": {"Vzz_1e21_V_per_m2": -4.49, "asymmetry": 0.11, "isotope": "55Mn", "quadrupole_coupling_size_MHz": 35.8, "highest_NQR_line_MHz": 10.7}, "B": {"Vzz_1e21_V_per_m2": -0.6, "asymmetry": 0.18, "Vzz_axis": "at 83° to its shortest bond (to B)", "isotope": "11B", "quadrupole_coupling_size_MHz": 0.584, "highest_NQR_line_MHz": 0.294}}}, "structure": {"origin_choice": 2, "cell": {"a": 2.833, "b": 4.321, "c": 3.828}, "sites": [["Mn", "2a", 0.25, 0.25, 0.1323], ["B", "4e", 0.25, 0.046, 0.6327]], "relaxed_in": "r²SCAN", "starting_structure": "a calculated one from the Alexandria database"}, "ground_state": {"method": "r²SCAN", "program": "dft", "energy_above_hull_meV_per_atom": 93, "magnetic_order": "antiferromagnetic"}, "notes_on_the_results": {"notes": ["By Löwdin's projections, B's p orbital along the axis of Vzz holds 0.96 electrons, and the two across it 0.79 each on average. These counts move charge from anions to cations, so they compare only between sites with like neighbours, and to about 0.03 electron. In our tests an imbalance of under 0.2 electron followed the gradient poorly.", "At Mn, a coarser mesh of k-points may change the gradient by up to a quarter, or by 0.04 × 10²¹ V/m² where it is small.", "The remaining notes are on the crystal's structure and ground state.", "Another structure of this formula, a measured one (COD 9015638) in space group P6/mmm, lies 89 meV per atom below the crystal."]}, "run_times": {"this_property": ["r²SCAN single point with electric field gradients, 2 runs (12 atoms, spin-polarised): 23 s (972 k-points) and 61 s (1,944 k-points) on 16 vCPUs (AMD EPYC).", "r²SCAN single point (12 atoms, 972 k-points, spin-polarised): 26 s on 16 vCPUs (AMD EPYC).", "Together these used 29 vCPU-minutes."]}}